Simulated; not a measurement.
{"formula": "TiNb2O7", "space_group": "P1", "property": "relaxed structure and formation energy", "method": {"name": "r²SCAN", "program": "dft", "known_error": "On oxides and halides in our tests, it missed measured formation enthalpies by 0.07 eV per atom and volumes by 1% on average. Its competing phases and elements may have used any of our builds. Put on one zero, their energies agreed within 0.13 meV per atom in nine of ten, but about one magnetic run in fifty ended in another state."}, "notes": ["The hull is built from a list of measured and predicted phases of these elements, in the same method. Most of those were relaxed by a learned potential and then loosely by DFT, which in a few left the potential's cell as it was.", "In our tests the cohesive energies of 22 transition metals missed by 0.4 eV per atom on average, and a compound carries its elements' errors in proportion.", "A label such as Ti1 counts that element's sites, in the structure's order.", "The formation energy is relative to ω-Ti (lower in r²SCAN than its usual form), bcc Nb and O₂ molecules.", "The relaxed crystal is itself among the listed phases, one from the Materials Project.", "The gap in r²SCAN is typically 20 to 30% too narrow, by our tests."], "values": {"formation_energy_eV_per_atom": -3.015, "energy_above_hull_meV_per_atom": 5, "cohesive_energy_eV_per_atom": 6.76, "band_gap_eV": 2.6, "gap_is_direct": true, "least_direct_gap_eV": 2.6, "density_g_per_cm3": 4.3, "volume_Å3_per_atom": 13.35, "magnetic_order": "none", "dimensions_of_bonding": 3, "is_polar": true, "nearest_neighbours_Å": {"Ti–O": 1.74, "Nb–O": 1.77}, "neighbours": {"Ti1, Ti2 and Ti5": "6 O at 1.74 to 2.30 Å [TiO₆ octahedron, uneven bonds, angles 74 to 105°]", "Ti3 and Ti6": "6 O at 1.80 to 2.17 Å [TiO₆ octahedron, uneven bonds, angles 76 to 104°]", "Ti4": "6 O (4 at 1.78 to 1.96 and 2 at 2.21 to 2.28 Å) [TiO₆ octahedron, uneven bonds, angles 74 to 104°]", "Nb1, Nb5, Nb8 and Nb11": "6 O at 1.82 to 2.23 Å [NbO₆ octahedron, uneven bonds, angles 75 to 106°]", "Nb2 and Nb6": "6 O at 1.79 to 2.34 Å [NbO₆ octahedron, uneven bonds, angles 74 to 106°]", "Nb3 and Nb7": "6 O (5 at 1.79 to 2.01 and 1 at 2.25 to 2.33 Å) [NbO₆ octahedron, uneven bonds, angles 73 to 107°]", "Nb4, Nb10 and Nb12": "6 O (4 at 1.80 to 1.98 and 2 at 2.22 to 2.33 Å) [NbO₆ octahedron, uneven bonds, angles 73 to 105°]", "Nb9": "6 O (5 at 1.77 to 2.13 and 1 at 2.40 Å) [NbO₆ octahedron, uneven bonds, angles 73 to 106°]", "O1, O17, O21, O36 and O38": "2 Nb (1 at 1.77 to 1.80 and 1 at 2.05 to 2.20 Å) (168 to 175° apart)", "O2": "2 Ti at 1.97 and 2.30 Å and 2 Nb at 2.00 and 2.24 Å", "O3": "2 Ti at 1.77 and 1.87 Å (173° apart)", "O4, O12, O15, O16, O22, O24, O33, O34 and O41": "1 Ti at 1.78 to 1.96 Å and 1 Nb at 1.79 to 1.96 Å (Ti–O–Nb 166 to 177°)", "O5 and O9": "2 Nb at 1.97 to 2.21 Å and 1 Ti at 1.96 to 1.98 Å", "O6, O7, O11, O27 and O28": "2 Nb at 1.95 to 2.00 Å and 1 Ti at 2.15 to 2.29 Å", "O8, O13, O20, O29, O37 and O42": "2 Nb at 1.82 to 2.01 Å (168 to 173° apart)", "O10, O18 and O26": "1 Ti at 1.87 to 1.97 Å and 2 Nb (1 at 1.96 to 2.01 and 1 at 2.24 to 2.31 Å)", "O14 and O35": "2 Ti at 1.99 to 2.00 Å (144 to 145° apart) and 2 Nb at 2.22 to 2.40 Å", "O19": "2 Nb at 1.87 and 2.14 Å and 1 Ti at 2.28 Å", "O23": "2 Ti at 1.97 and 2.21 Å and 2 Nb at 2.00 and 2.34 Å", "O25": "1 Ti at 1.74 Å and 1 Nb at 2.01 Å (Ti–O–Nb 170°)", "O30 and O31": "2 Ti at 1.94 to 2.17 Å and 1 Nb at 1.96 to 1.97 Å", "O32": "3 Nb (1 at 1.97, 1 at 1.98 and 1 at 2.23 Å, the nearest two 151° apart)", "O39": "3 Nb (1 at 1.88, 1 at 2.13 and 1 at 2.33 Å)", "O40": "2 Nb at 1.87 and 2.30 Å and 1 Ti at 2.13 Å"}, "shortest_distances_of_other_pairs_Å": {"Ti–Ti": 3.22, "Ti–Nb": 3.25, "Nb–Nb": 3.27}, "lowest_mixture_of_other_formulas": [{"formula": "Nb2O5", "space_group": "C2/c", "share_of_atoms": 0.7, "formation_energy_eV_per_atom": -2.889, "structure_is_from": "the Materials Project"}, {"formula": "TiO2", "space_group": "I4_1/amd", "share_of_atoms": 0.3, "formation_energy_eV_per_atom": -3.326, "structure_is_from": "the Materials Project"}], "energy_above_that_mixture_meV_per_atom": 5}, "measured": ["Measured on TiNb2O7 (monoclinic, C2/m): density 4.34 g/cm³."], "structure": {"cell": {"a": 7.596, "b": 10.395, "c": 11.296, "alpha": 66.68, "beta": 80.31, "gamma": 79.5}, "sites": [["Ti", "1a", 0, 0, 0], ["Ti", "1a", 0.09, 0.6432, 0.0009], ["Ti", "1a", 0.3568, 0.2222, 0.3761], ["Ti", "1a", 0.4859, 0.3315, 0.7368], ["Ti", "1a", 0.5917, 0.6299, 0.0126], ["Ti", "1a", 0.7965, 0.0729, 0.7466], ["Nb", "1a", 0.044, 0.4879, 0.3581], ["Nb", "1a", 0.299, 0.0716, 0.7389], ["Nb", "1a", 0.3929, 0.6941, 0.7451], ["Nb", "1a", 0.4045, 0.3718, 0.0124], ["Nb", "1a", 0.428, 0.8642, 0.3731], ["Nb", "1a", 0.5015, 0.9967, 0.0039], ["Nb", "1a", 0.5365, 0.4885, 0.3744], ["Nb", "1a", 0.8519, 0.2131, 0.3892], ["Nb", "1a", 0.8874, 0.7116, 0.7405], ["Nb", "1a", 0.9064, 0.3718, 0.014], ["Nb", "1a", 0.933, 0.8576, 0.3578], ["Nb", "1a", 0.9824, 0.3363, 0.7343], ["O", "1a", 0.0076, 0.4155, 0.5598], ["O", "1a", 0.0308, 0.1042, 0.777], ["O", "1a", 0.0489, 0.8209, 0.9901], ["O", "1a", 0.071, 0.5501, 0.1757], ["O", "1a", 0.0921, 0.2677, 0.3766], ["O", "1a", 0.1309, 0.6885, 0.7964], ["O", "1a", 0.1471, 0.4245, 0.995], ["O", "1a", 0.1893, 0.8544, 0.3795], ["O", "1a", 0.2442, 0.2827, 0.7497], ["O", "1a", 0.2579, 0.0193, 0.9535], ["O", "1a", 0.3021, 0.4344, 0.3711], ["O", "1a", 0.3199, 0.157, 0.5655], ["O", "1a", 0.341, 0.8847, 0.7584], ["O", "1a", 0.3581, 0.6022, 0.9715], ["O", "1a", 0.3821, 0.2906, 0.1874], ["O", "1a", 0.4019, 0.0411, 0.3894], ["O", "1a", 0.4171, 0.7538, 0.572], ["O", "1a", 0.4329, 0.4846, 0.7899], ["O", "1a", 0.4577, 0.2204, 0.9568], ["O", "1a", 0.4683, 0.9523, 0.1782], ["O", "1a", 0.489, 0.6699, 0.3602], ["O", "1a", 0.5089, 0.4105, 0.5646], ["O", "1a", 0.5318, 0.1024, 0.7777], ["O", "1a", 0.5486, 0.8166, 0.9936], ["O", "1a", 0.57, 0.5482, 0.181], ["O", "1a", 0.5917, 0.2667, 0.3781], ["O", "1a", 0.6308, 0.6885, 0.7926], ["O", "1a", 0.6458, 0.4268, 0.9962], ["O", "1a", 0.6932, 0.8424, 0.3799], ["O", "1a", 0.7422, 0.2829, 0.7512], ["O", "1a", 0.7587, 0.0199, 0.9517], ["O", "1a", 0.8007, 0.4383, 0.3711], ["O", "1a", 0.8214, 0.1572, 0.5728], ["O", "1a", 0.8392, 0.8919, 0.7567], ["O", "1a", 0.8579, 0.6032, 0.9727], ["O", "1a", 0.883, 0.2901, 0.188], ["O", "1a", 0.8921, 0.035, 0.3902], ["O", "1a", 0.919, 0.758, 0.5703], ["O", "1a", 0.9322, 0.4894, 0.7892], ["O", "1a", 0.9565, 0.2219, 0.9565], ["O", "1a", 0.965, 0.9528, 0.1721], ["O", "1a", 1.0054, 0.6673, 0.3586]], "relaxed_in": "r²SCAN", "before_relaxation": {"source": "a calculated one from the Materials Project", "space_group": "P1", "cell": {"a": 7.677, "b": 10.561, "c": 11.465, "alpha": 66.87, "beta": 80.37, "gamma": 79.53}, "sites": [["Ti", "1a", 0, 0, 0], ["Ti", "1a", 0.0879, 0.6466, 0.0002], ["Ti", "1a", 0.3517, 0.2242, 0.3751], ["Ti", "1a", 0.4845, 0.3344, 0.7323], ["Ti", "1a", 0.5896, 0.6361, 0.0096], ["Ti", "1a", 0.7953, 0.074, 0.7459], ["Nb", "1a", 0.0399, 0.4905, 0.3575], ["Nb", "1a", 0.2981, 0.072, 0.7376], ["Nb", "1a", 0.3917, 0.695, 0.7439], ["Nb", "1a", 0.4029, 0.3748, 0.0123], ["Nb", "1a", 0.4407, 0.8668, 0.3717], ["Nb", "1a", 0.5007, 0.9995, 0.0024], ["Nb", "1a", 0.5336, 0.4918, 0.3705], ["Nb", "1a", 0.8478, 0.2153, 0.3889], ["Nb", "1a", 0.8858, 0.7149, 0.7399], ["Nb", "1a", 0.9043, 0.3746, 0.013], ["Nb", "1a", 0.9461, 0.8597, 0.3569], ["Nb", "1a", 0.9809, 0.3372, 0.7339], ["O", "1a", 0.007, 0.4112, 0.5602], ["O", "1a", 0.0289, 0.1056, 0.776], ["O", "1a", 0.0483, 0.8247, 0.9846], ["O", "1a", 0.0664, 0.5612, 0.1751], ["O", "1a", 0.0897, 0.2703, 0.3765], ["O", "1a", 0.1298, 0.6898, 0.7946], ["O", "1a", 0.1446, 0.4303, 0.9949], ["O", "1a", 0.1927, 0.853, 0.3763], ["O", "1a", 0.2442, 0.2826, 0.749], ["O", "1a", 0.2545, 0.0215, 0.9546], ["O", "1a", 0.2991, 0.4371, 0.3699], ["O", "1a", 0.3213, 0.1519, 0.5636], ["O", "1a", 0.3388, 0.8842, 0.7633], ["O", "1a", 0.3559, 0.606, 0.9705], ["O", "1a", 0.3788, 0.2987, 0.1871], ["O", "1a", 0.3935, 0.0478, 0.3794], ["O", "1a", 0.4162, 0.7643, 0.5704], ["O", "1a", 0.4323, 0.4874, 0.7857], ["O", "1a", 0.4557, 0.2218, 0.9594], ["O", "1a", 0.471, 0.9451, 0.1774], ["O", "1a", 0.4899, 0.6687, 0.3677], ["O", "1a", 0.5075, 0.4085, 0.5632], ["O", "1a", 0.531, 0.105, 0.7765], ["O", "1a", 0.5486, 0.8224, 0.984], ["O", "1a", 0.5657, 0.5601, 0.1783], ["O", "1a", 0.5877, 0.2682, 0.3769], ["O", "1a", 0.6294, 0.6897, 0.7917], ["O", "1a", 0.6429, 0.4327, 0.9953], ["O", "1a", 0.6934, 0.8521, 0.3769], ["O", "1a", 0.7404, 0.2819, 0.7493], ["O", "1a", 0.7585, 0.0219, 0.9527], ["O", "1a", 0.7977, 0.4386, 0.3702], ["O", "1a", 0.8201, 0.1502, 0.5725], ["O", "1a", 0.8364, 0.8925, 0.7613], ["O", "1a", 0.8561, 0.6073, 0.9714], ["O", "1a", 0.8793, 0.2988, 0.1863], ["O", "1a", 0.895, 0.0417, 0.3794], ["O", "1a", 0.9165, 0.7679, 0.5691], ["O", "1a", 0.9302, 0.4919, 0.7867], ["O", "1a", 0.9545, 0.2223, 0.9586], ["O", "1a", 0.9703, 0.9449, 0.1717], ["O", "1a", 0.9931, 0.6646, 0.3691]]}}, "notes_on_the_results": {"notes": ["DFT reaches this structure both by itself and after a learned potential has taken the relaxation's first steps. No distortion of lower symmetry was looked for, except any that an order of spins or orbitals brings, so the crystal may be unstable against one.", "Through its 6 O, each Ti shares edges with 0 to 2 Ti and 2 to 4 Nb, and corners with 0 to 3 Ti (Ti–O–Ti 144 to 173°) and 1 to 5 Nb. Through its 6 O, each Nb shares edges with 0 to 3 Ti and 0 to 2 Nb, and corners with 1 to 3 Ti and 1 to 5 Nb (Nb–O–Nb 147 to 175°).", "The TiO₂ in the mixture lies 14 meV per atom below its usual form, which is in space group P4_2/mnm (COD 9001681).", "Another structure of this formula, one from the Materials Project in space group Cm, lies 3 meV per atom above the crystal, which counts as a tie, and has nearly the same volume.", "No moments survive from a start with parallel spins.", "The band gap is direct, at Γ. The valence bands are as high at the zone-boundary point k = (0, 0.5, 0), to within 0.01 eV. Here k is in the reciprocal axes of the conventional cell."]}, "run_times": {"relaxation_and_ground_state": ["The learned potential PET-MAD, first guess at the structure, which DFT may not use (60 atoms): 56 s on 4 vCPUs (AMD EPYC).", "r²SCAN single point, 2 runs (60 atoms, 12 k-points, spin-polarised): 26 to 39 s each on 16 vCPUs.", "r²SCAN single point (60 atoms, 60 k-points): 5 s on one H100 GPU.", "r²SCAN relaxation, 2 runs (60 atoms): 90 s (12 k-points, 7 steps) and 2.4 min (8 k-points, 8 steps) on 4 vCPUs.", "r²SCAN single point with band energies (60 atoms, 12 k-points, bands at 82 k-points): 5 s on one H100 GPU.", "r²SCAN single point with band energies (60 atoms, 12 k-points, bands at 37 k-points): 54 s on 16 vCPUs (AMD EPYC).", "Together these used 51 vCPU-minutes and 10 s of an H100."]}}